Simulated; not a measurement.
{"formula": "LaPd5", "space_group": "P6/mmm", "property": "phonon spectrum", "method": {"name": "harmonic phonons by finite displacements in r²SCAN", "program": "The DFT code for the forces and phonopy 4.13 for the interpolation, with our own scripts for the force constants and sums", "known_error": "In our tests on crystals that r²SCAN makes metals without moments, the entropy at 298 K was typically 2% from the measured one and at worst 13% too low (13 crystals), the highest optical frequency at Γ, without any longitudinal shift, typically 4% and at worst 14% (14), and the zone's boundary wasn't tested."}, "notes": ["The force constants are from frozen waves at 6 distinct wavevectors, on a superlattice that is at least 10 Å across. The softest waves were calculated again with more k-points.", "The electrons are smeared by 0.15 eV, which weakens any anomaly that comes from the Fermi surface.", "The sums over the modes are given whether or not the crystal survives to each temperature, and leave out anharmonicity, thermal expansion and the electrons' part.", "The k-points can move a metal's low modes far: in our tests a denser mesh raised one by half in one metal, and made a large imaginary one real in another.", "An instability that the Fermi surface causes between the calculated wavevectors could be missed, as could a weak one to a uniform strain.", "The Debye temperature is that of a Debye spectrum with the same mean frequency, and can lie far from the usual one, which rests on the sound waves.", "The dispersion's lines are in the reciprocal axes of the conventional cell, and run from Γ up to the wave that doubles the primitive cell. A point with * is interpolated, which is least sure for the lowest branches, and can make a real mode imaginary."], "caution": "Some of these results are doubtful; see the notes after them.", "structure": {"cell": {"a": 5.346, "c": 4.465}, "sites": [["La", "1a", 0, 0, 0], ["Pd", "2c", "1/3", "2/3", 0], ["Pd", "3g", 0.5, 0, 0.5]], "relaxed_in": "r²SCAN", "starting_structure": "a measured one from the Crystallography Open Database"}, "values": {"has_imaginary_modes": null, "highest_frequency_cm-1": 276, "optical_frequencies_at_gamma_cm-1": [26, 37, 79, 79, 103, 103, 107, 107, 150, 150, 176, 195, 195, 232, 263], "frequencies_at_zone_boundary_cm-1": {"L": [10, 38, 66, 67, 73, 88, 92, 94, 100, 113, 160, 164, 164, 169, 171, 174, 221, 252], "A": [25, 43, 43, 60, 60, 68, 68, 79, 109, 109, 156, 157, 174, 174, 187, 190, 190, 276], "M": [32, 39, 65, 72, 72, 83, 97, 98, 108, 111, 119, 121, 150, 175, 201, 206, 221, 239]}, "dispersion_cm-1": {"(ζ, 0, 0)": {"ζ = 0": [0, 0, 0, 26, 37, 79, 79, 103, 103, 107, 107, 150, 150, 176, 195, 195, 232, 263], "ζ = 1/8*": [17, 19, 36, 39, 39, 78, 81, 99, 99, 110, 110, 143, 150, 182, 193, 196, 231, 261], "ζ = 1/4*": [26, 33, 48, 54, 72, 78, 81, 96, 99, 114, 114, 130, 150, 186, 192, 197, 228, 253], "ζ = 3/8*": [31, 38, 64, 64, 75, 81, 92, 97, 107, 116, 117, 118, 150, 179, 200, 201, 224, 244], "ζ = 1/2": [32, 39, 65, 72, 72, 83, 97, 98, 108, 111, 119, 121, 150, 175, 201, 206, 221, 239]}, "(ζ, ζ, 0)": {"ζ = 0": [0, 0, 0, 26, 37, 79, 79, 103, 103, 107, 107, 150, 150, 176, 195, 195, 232, 263], "ζ = 1/6*": [35, 44, 50, 53, 74, 80, 83, 94, 102, 114, 116, 125, 150, 183, 195, 199, 227, 250], "ζ = 1/4*": [39, 60, 64, 70, 73, 76, 91, 97, 107, 111, 115, 125, 150, 170, 206, 209, 221, 237], "ζ = 1/3*": [40, 67, 67, 71, 82, 82, 90, 90, 100, 114, 114, 130, 150, 164, 214, 214, 223, 223], "ζ = 1/2": [32, 39, 65, 72, 72, 83, 97, 98, 108, 111, 119, 121, 150, 175, 201, 206, 221, 239]}, "(0, 0, ζ)": {"ζ = 0": [0, 0, 0, 26, 37, 79, 79, 103, 103, 107, 107, 150, 150, 176, 195, 195, 232, 263], "ζ = 1/8*": [20, 20, 24, 41, 50, 79, 79, 94, 94, 108, 108, 155, 155, 173, 194, 194, 228, 266], "ζ = 1/4": [21, 38, 38, 62, 76, 76, 78, 78, 91, 110, 110, 164, 164, 166, 192, 192, 218, 270], "ζ = 3/8*": [23, 51, 51, 54, 54, 74, 74, 75, 110, 110, 132, 160, 171, 171, 190, 190, 202, 274], "ζ = 1/2": [25, 43, 43, 60, 60, 68, 68, 79, 109, 109, 156, 157, 174, 174, 187, 190, 190, 276]}}, "density_of_states": {"bin_width_cm-1": 20, "percent_of_modes": [0, 5, 11, 15, 15, 11, 4, 7, 11, 8, 4, 4, 4, 1]}, "mean_frequency_cm-1": 123, "mean_frequency_by_element_cm-1": {"La": 77, "Pd": 132}, "debye_temperature_of_the_mean_frequency_K": 235, "widest_gap_cm-1": 0, "zero_point_energy_meV_per_atom": 22.8, "vibrational_free_energy_meV_per_atom": {"50 K": 22, "100 K": 15, "200 K": -12, "298 K": -50, "600 K": -212, "1000 K": -486}, "vibrational_entropy_J_per_K_mol_atoms": {"50 K": 7.2, "100 K": 17.9, "200 K": 32.7, "298 K": 42.1, "600 K": 59.2, "1000 K": 71.9}, "isochoric_heat_capacity_J_per_K_mol_atoms": {"50 K": 11.4, "100 K": 19.0, "200 K": 23.1, "298 K": 24.1, "600 K": 24.7, "1000 K": 24.9}, "isochoric_specific_heat_at_298_K_J_per_g_K": 0.215, "mean_on_site_force_constant_N_per_m": {"La": 54, "Pd": 134}, "rms_displacement_along_one_axis_at_298_K_Å": null, "rms_displacement_along_one_axis_at_0_K_Å": null, "rms_displacement_by_axis_at_298_K_Å": null}, "ground_state": {"method": "r²SCAN", "program": "dft", "energy_above_hull_meV_per_atom": 0, "magnetic_order": "none"}, "notes_on_the_results": {"notes": ["The mode of 10 cm⁻¹ at L is within the calculation's noise of zero, and so might be imaginary.", "The zone's boundary is listed only where a wave doubles the cell. The softest mode there has 81% of its kinetic energy on Pd and 19% on La. Pd moves furthest.", "The spectrum has no gap wider than 6 cm⁻¹.", "A mode at Γ or on the zone's boundary is too soft, beside the calculation's noise, to be sure of its frequency or that it's real, so the displacements are unsettled and may be far off, and the sums at 50 to 200 K are less sure than the rest."]}, "run_times": {"this_property": ["r²SCAN single point, 2 runs (6 atoms): 14 s (1,200 k-points) and 33 s (3,072 k-points) on 4 vCPUs (AMD EPYC).", "r²SCAN single point, 26 runs: from 23 s (6 atoms, 1,200 k-points) to 3.4 min (12 atoms, 1,536 k-points) on 16 vCPUs (AMD EPYC), summing to 41 min.", "phonopy, phonon spectrum and thermal properties from given force constants (6 atoms): 1 s on 4 vCPUs (AMD EPYC).", "phonopy, phonon density of states from given force constants (6 atoms): 1 s on 4 vCPUs (AMD EPYC).", "phonopy, phonon dispersion from given force constants (6 atoms): 1 s on 4 vCPUs (AMD EPYC).", "Together these used 11 vCPU-hours."]}}